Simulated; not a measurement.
{"reaction": "[SnF₃(OH)(H₂O)₂] + 2 e⁻ ⇌ [SnF₃(OH)]²⁻ + 2 H₂O", "what": "Reduction of Sn(IV) with 3 × fluoride, at a net charge of 0, to Sn(II), with no proton", "ligand": {"name": "fluoride", "as_a_neutral_molecule": "HF", "SMILES_without_its_movable_protons,_and_with_its_donors_numbered": "[F-:1]"}, "about": "An equilibrium in water at 25 °C and infinite dilution, of the sort that decides what wet etches, cleans and polishes dissolve and keep in solution. A complex here has one central atom, and is given in its lowest form found, with whatever number of bound waters that has. Ions and ligands are crossed to fill series, so many of these species would really precipitate, polymerise or react further, or form too slowly to be seen, and none of that is considered.", "series": ["Reduction of M(IV) with 3 × fluoride, at a net charge of 0, to M(II), with no proton", "Reduction of Sn(IV) with 3 × L, at a net charge of 0, to Sn(II), with no proton", "Reduction of Sn(IV) with n × fluoride, at a net charge of 0, to Sn(II), with no proton", "Reduction of Sn(IV) with 3 × fluoride, at a net charge of q, to Sn(II), with no proton"], "method": {"solvent": "There are two models of the water, both inside a continuum. The fuller one gives each solute 12 explicit outer waters, beyond any that are bound to its centre. The other has no outer waters. The continuum has no hydrogen bonds, and hydrates small or highly charged ions too weakly, so without outer waters a reaction that neutralises charge is often too favourable by many powers of ten.", "structures": "The learned potential OrbMol-v2, with a cheap continuum and corrections from DFT, searched the number of bound waters, the donors, the protons' places, the shape and the conformation. The lowest forms were then relaxed in B3LYP-D4 by PySCF, in C-PCM water with SMD's radii, with def2-SVP on H to F, def2-TZVP on heavier atoms (less the main groups' f functions), and diffuse functions on N, chalcogens and halogens. They were ranked by their free energy in ωB97M-V, the main method, less 8 kJ/mol for each bound water, which is our estimate of its gain from outer waters. The lowest was given outer waters, as were any close second and any likely form with one or two more bound waters, which may last only among outer ones. The lowest of those was then taken, by that method and the potential's vibrations, or by DFT's own where those were in doubt. It's used in every method. The model with no outer waters uses the form from which that cluster was begun, which needn't be its own lowest. Except under its clusters, a species is described below as it is with no outer waters.", "outer_waters": "The learned potential searched about 250 arrangements of the outer waters on that form, and B3LYP-D4 relaxed the whole of the likeliest cluster in which the solute keeps its protons and ligands. Its vibrations are from one-sided differences of DFT's forces, less the potential's estimate of their anharmonic error. A solute X has the chemical potential of X(H₂O)₁₂, less that of (H₂O)₁₂ at a twelfth of the liquid's concentration. One minimum so stands for the liquid's many arrangements. Bound waters may come off as it relaxes, which leaves more than 12 outer ones, and those further ones are subtracted at water's own chemical potential. The solute's conformation isn't searched again among the waters, so it may keep an inner hydrogen bond that they would really open. A free ligand, or an ion with only water's ligands, usually has the mean of two or three independent searches. Any CCSD(T) value with outer waters is ωB97M-V's, plus what CCSD(T) changes in the reaction without them, in which each proton is for this counted as H₃O⁺ less H₂O. There is none if a species has another form among the waters.", "free_energies": "All methods share the terms for nuclear motion: a rigid rotor with B3LYP-D4's unscaled harmonic vibrations, from differences of its forces, with Grimme's free-rotor entropy for modes under about 100 cm⁻¹. Small imaginary wavenumbers, which waters' nearly free turns often give, count as real. The terms include the spin's multiplicity and the symmetry number, which for a complex and its clusters is that of its donors on the nearest ideal polyhedron, halved if it's chiral and its ligand isn't. A linear complex has the whole molecule's, if that is larger. Other forms, conformers and orbital degeneracy aren't counted. Solutes are at 1 mol/L, and water is the pure liquid.", "energies": "Final energies are single points by PySCF, in the def2-TZVPD basis with density fitting, in SMD's continuum of water at 25 °C, with SMD18's radii for Br and I and at least 2 Å for each metal. Elements past Kr have def2's scalar-relativistic core potentials, and there is no other relativity, no spin–orbit coupling and no counterpoise correction. The second continuum is C-PCM, with 1.2 times the van der Waals radii (1.32 Å for H, and at least 2.4 Å for metals) and no surface tensions. The values in a vacuum are on the same structures. There most ions with two or more negative charges don't bind their last electrons, which only the basis holds in. CCSD(T) is a composite estimate of its basis limit in a vacuum, with ωB97M-V's solvation energy added: Hartree–Fock in quadruple zeta, MP2's correlation extrapolated from triple and quadruple zeta (both by PySCF), and Psi4's DLPNO-CCSD(T) less its local MP2 in triple zeta, with its normal cut-offs, but for a tight one on pairs and looser ones on triples. The bases are jun-cc-pV(n+d)Z for H, B to F and Al to Cl, cc-pwCVnZ for the d block, and aug-cc-pwCVnZ less its highest diffuse shell for the heavier p block, with core potentials from Cu on. The d block's outer cores and the heavier p block's d shells are correlated, and other cores are frozen. On 14 small reactions of ours, the local approximation was 0.014 eV (0.6% of their mean size) from canonical CCSD(T) on average, and at most 0.04 eV (3%), and bound every complex a little too weakly.", "water": "With outer waters, a water molecule's chemical potential is the step from (H₂O)₁₂ to (H₂O)₁₃, by the means of about 16 searches of each. Without them, it's that of one molecule in the continuum, at 55.34 mol/L.", "protons": "With outer waters, the proton's chemical potential is calculated, as the step from (H₂O)₁₂ to H⁺(H₂O)₁₂. Without them it isn't calculated: its hydration free energy is −1112.5 kJ/mol, which Tissandier and colleagues derived from measurements (as given by Kelly, Cramer and Truhlar, J. Phys. Chem. B 111, 408).", "electrons": "The electron is at the standard hydrogen electrode, with H₂ gas at 1 bar calculated in the same method.", "properties": "Charges, spins and Wiberg's bond orders are of ωB97M-V's orbitals in SMD, in intrinsic atomic orbitals that are built on the free atoms' Hartree–Fock orbitals. The frontier levels are that calculation's too, where the lowest empty one is often a diffuse state, and the dipole is about the centre of mass.", "tests": "Of 464 species that were searched again with twice the starts, 13 came out over 14 kJ/mol lower with outer waters, which is 2.5 powers of ten in a constant, and 13 as much higher. The largest fall was 25 kJ/mol. Of 925 searches of outer waters on ions that had several, 1 ended over 25 kJ/mol above their middle one, or the lower of two. Such a stray is left out, but wouldn't be noticed in a complex with a ligand, which nearly always has only one. In 189 reactions with no outer waters, ωB97M-V/def2-QZVPPD was 2.9 kJ/mol from the main method on average (4.2% of their free energies' mean size). In 189 reactions with no outer waters, ωB97M-V by Psi4 was 0.9 kJ/mol from the main method on average (1.3% of their free energies' mean size).", "runs": "The runs below include those on rival forms, whose warnings needn't apply to the forms that are used."}, "results": [{"model": "with 12 outer waters", "equation": "[SnF₃(OH)(H₂O)₂] + 2 e⁻ ⇌ [SnF₃(OH)]²⁻ + 2 H₂O", "known_error": "Against 76 potentials that were measured, or follow from measured constants, ωB97M-V's values with 12 outer waters were 0.20 V off on average (34% of their mean size), with a mean error of +0.12. The other methods' average misses were: PBE0-D3(BJ) 0.19, r²SCAN-D4 0.31, CCSD(T) 0.08 (on 12). Between like-charged cases that differ only in the ion or the ligand, the 104 changes were off by 35% of their measured mean size, and 96% of the 83 of 0.2 V or more had the right sign. Within one oxidation state, the 46 changes were off by 14% of their measured mean size, and 100% of the 35 of 0.2 V or more had the right sign. The check of ωB97M-V, whose marks were 0.3 V, 50% and 85%, was passed. For the 2 with this case's charges, the mean error was −0.18. For the 4 with this ion, the mean error was −0.08. Too few have this ligand to give an error for those.", "scatter": "Independent searches of one solute's outer waters scatter by about 6 kJ/mol, which here is a standard deviation of about 0.04 in the value.", "standard potential against the hydrogen electrode, in V": {"ωB97M-V": -0.27, "PBE0-D3(BJ)": -0.13, "r²SCAN-D4": -0.24, "CCSD(T)": -0.39}, "agreement": "The 4 methods agree in sign, and span 0.26, or 96% of ωB97M-V's value. They share the structures and the model of the water, whose errors aren't in that spread."}, {"model": "with no outer waters", "equation": "[SnF₃(OH)(H₂O)₂] + 2 e⁻ ⇌ [SnF₃(OH)]²⁻ + 2 H₂O", "known_error": "Against 76 potentials that were measured, or follow from measured constants, ωB97M-V's values with no outer waters were 0.47 V off on average (83% of their mean size), with a mean error of +0.43. The other methods' average misses were: PBE0-D3(BJ) 0.36, r²SCAN-D4 0.27, LC-ωPBE-D3(BJ) 0.44, CCSD(T) 0.29 (on 12). Between like-charged cases that differ only in the ion or the ligand, the 104 changes were off by 29% of their measured mean size, and 99% of the 83 of 0.2 V or more had the right sign. Within one oxidation state, the 46 changes were off by 18% of their measured mean size, and 100% of the 35 of 0.2 V or more had the right sign. The check of ωB97M-V, whose marks were 0.3 V, 50% and 85%, was missed. For the 2 with this case's charges, the mean error was −0.12. For the 4 with this ion, the mean error was +0.70. Too few have this ligand to give an error for those.", "standard potential against the hydrogen electrode, in V": {"ωB97M-V": -0.2, "PBE0-D3(BJ)": -0.3, "r²SCAN-D4": -0.4, "LC-ωPBE-D3(BJ)": -0.44, "CCSD(T)": -0.42}, "agreement": "The 5 methods agree in sign, and span 0.24, or 120% of ωB97M-V's value. They share the structures and the model of the water, whose errors aren't in that spread.", "in_another_continuum": {"ωB97M-V in C-PCM": -0.2}}], "free_energy's_parts_kJ_per_mol, with H₂ as the reductant": {"ωB97M-V energy in a vacuum": 3121.2, "ωB97M-V SMD solvation": -752.5, "the protons' cited hydration": -2225.1, "B3LYP-D4 nuclear motion, with spin and symmetry": -104.6, "total with no outer waters": 39.1, "ωB97M-V change to the model with outer waters": 12.6, "total with 12 outer waters": 51.7}, "species": [{"species": "[SnF₃(OH)(H₂O)₂]", "spin": "singlet", "coordination_number": 6, "shape": "octahedral", "opposite_each_other": ["F and F", "F and H₂O", "H₂O and OH"], "bonds_to_the_centre": [{"donor": "F", "B3LYP-D4_lengths_Å": [1.979, 1.984, 1.985], "ωB97M-V_bond_orders": [0.5, 0.49, 0.48]}, {"donor": "OH", "B3LYP-D4_lengths_Å": [1.992], "ωB97M-V_bond_orders": [0.66]}, {"donor": "H₂O", "B3LYP-D4_lengths_Å": [2.21, 2.216], "ωB97M-V_bond_orders": [0.32, 0.32]}], "ωB97M-V_charges_e": {"Sn": 2.11, "F, on average": -0.67, "OH": -0.54, "H₂O, on average": 0.21}, "most_positive_proton": {"on": "O", "ωB97M-V_charge_e": 0.453, "B3LYP-D4_bond_length_Å": 0.975}, "ωB97M-V_levels_eV": {"highest filled": -11.408, "lowest empty": 0.045}, "ωB97M-V_dipole_D": 15.12, "ωB97M-V_SMD_solvation_energy_kJ_per_mol": -193.8, "CCSD_T1_diagnostic": 0.0143, "B3LYP-D4_zero_point_energy_kJ_per_mol": 178.6, "symmetry_number": 1, "searched": {"relaxations by the learned potential": 352, "constitutions ranked by DFT": 13, "forms that DFT began to relax": 9}, "other_forms": [{"form": "[SnF₃(OH)(H₂O)₃]", "spin": "singlet", "shape": "pentagonal bipyramidal", "donors": {"F": 3, "OH": 1, "H₂O": 3}, "free_energy_above_it_with_no_outer_waters_kJ_per_mol": {"ωB97M-V": 28.1, "PBE0-D3(BJ)": 34.3, "r²SCAN-D4": 24.1, "LC-ωPBE-D3(BJ)": 37.1}}], "B3LYP-D4_harmonic_wavenumbers_cm⁻¹": "57 106 117 121 128 142 162 176 184 190 194 200 319 344 483 497 526 540 551 585 710 726 885 1576 1583 3703 3709 3776 3781 3781", "B3LYP-D4_atoms_Å": "Sn 0.000 0.000 0.000; F -0.517 0.490 1.853; F 1.909 0.443 0.279; F 0.147 0.033 -1.979; O 0.238 -1.961 0.255; O -0.345 2.160 -0.313; O -2.182 -0.239 -0.300; H -0.617 -2.414 0.338; H -0.835 2.615 0.396; H -0.766 2.418 -1.153; H -2.745 0.482 0.038; H -2.475 -0.411 -1.214", "its_clusters_with_outer_waters": [{"hydrogen_bonds_given_to_the_outer_waters": 4, "hydrogen_bonds_taken_from_them": 4, "ωB97M-V_charge_on_them_e": 0.21, "B3LYP-D4_bonds_to_the_centre_Å": {"F": [2.006, 2.011, 2.011], "OH": [2.01], "H₂O": [2.111, 2.137]}, "ωB97M-V_chemical_potential_less_that_with_no_outer_waters_kJ_per_mol": -37.8}], "the_first_cluster's_B3LYP-D4_atoms_Å": "Sn 0.000 0.000 0.000; F -0.287 0.144 1.985; F 1.712 -0.994 0.352; F 0.409 -0.011 -1.964; O -1.132 -1.643 -0.245; O 1.151 1.766 0.104; O -1.700 1.276 -0.222; H -1.632 -1.855 0.560; H 1.025 2.316 0.951; H 0.961 2.412 -0.654; H -1.575 2.248 0.003; H -2.225 1.215 -1.085; O -0.601 1.903 -3.598; H -0.162 1.148 -3.152; H -1.542 1.763 -3.365; O -3.016 1.030 -2.467; H -3.945 1.305 -2.454; H -3.014 0.035 -2.546; O 0.798 3.404 2.073; H 1.673 3.867 2.159; H 0.507 3.152 2.986; O -2.284 1.481 3.209; H -1.635 0.964 2.682; H -2.674 2.103 2.576; O 3.257 4.516 2.104; H 3.712 3.938 1.433; H 3.738 4.373 2.933; O -2.684 -1.628 -2.474; H -2.148 -1.689 -1.641; H -3.470 -2.171 -2.314; O 4.128 0.256 0.102; H 4.725 -0.192 0.720; H 3.258 -0.182 0.227; O 0.509 3.529 -1.732; H 0.054 3.027 -2.460; H -0.204 3.903 -1.174; O -0.198 2.706 4.517; H -1.034 2.321 4.157; H -0.473 3.480 5.032; O -1.290 3.829 0.376; H -2.018 4.377 0.704; H -0.591 3.833 1.076; O 4.408 3.036 0.157; H 3.977 3.388 -0.657; H 4.248 2.065 0.150; O 3.174 4.147 -2.068; H 2.202 4.031 -1.963; H 3.313 5.106 -2.086"}, {"species": "[SnF₃(OH)]²⁻", "spin": "singlet", "coordination_number": 4, "shape": "seesaw", "opposite_each_other": ["F and F"], "bonds_to_the_centre": [{"donor": "F", "B3LYP-D4_lengths_Å": [2.118, 2.243, 2.287], "ωB97M-V_bond_orders": [0.42, 0.33, 0.31]}, {"donor": "OH", "B3LYP-D4_lengths_Å": [2.127], "ωB97M-V_bond_orders": [0.56]}], "ωB97M-V_charges_e": {"Sn": 1.03, "F, on average": -0.79, "OH": -0.68}, "most_positive_proton": {"on": "O", "ωB97M-V_charge_e": 0.359, "B3LYP-D4_bond_length_Å": 0.97}, "ωB97M-V_levels_eV": {"highest filled": -8.021, "lowest empty": 1.187}, "ωB97M-V_dipole_D": 5.88, "ωB97M-V_SMD_solvation_energy_kJ_per_mol": -884.7, "CCSD_T1_diagnostic": 0.0183, "B3LYP-D4_zero_point_energy_kJ_per_mol": 40.8, "symmetry_number": 1, "searched": {"relaxations by the learned potential": 352, "constitutions ranked by DFT": 8, "forms that DFT began to relax": 10}, "B3LYP-D4_harmonic_wavenumbers_cm⁻¹": "97 102 164 177 190 220 272 319 360 419 730 3775", "B3LYP-D4_atoms_Å": "Sn 0.000 0.000 0.000; F 0.277 -2.086 -0.239; F 0.821 0.127 -2.130; F -0.034 -0.466 2.194; O 2.061 0.337 0.407; H 2.464 0.467 -0.466", "its_clusters_with_outer_waters": [{"hydrogen_bonds_given_to_the_outer_waters": 1, "hydrogen_bonds_taken_from_them": 8, "ωB97M-V_charge_on_them_e": -0.6, "B3LYP-D4_bonds_to_the_centre_Å": {"F": [2.115, 2.258, 2.428], "OH": [2.122]}, "ωB97M-V_chemical_potential_less_that_with_no_outer_waters_kJ_per_mol": -57.4}], "the_first_cluster's_B3LYP-D4_atoms_Å": "Sn 0.000 0.000 0.000; F -0.983 -1.873 -0.044; F 0.690 -0.769 -2.197; F -0.464 -0.165 2.204; O 1.873 -0.794 0.604; H 2.577 -0.693 -0.073; O 4.122 -0.491 -1.147; H 3.696 -0.065 -1.924; H 4.225 -1.436 -1.406; O 0.373 -2.091 3.866; H 0.043 -1.385 3.259; H 1.154 -1.690 4.310; O 2.036 -3.159 1.852; H 2.039 -2.292 1.355; H 1.452 -2.953 2.616; O 2.624 0.664 -3.207; H 1.850 0.126 -2.892; H 2.834 0.315 -4.086; O 0.540 1.959 3.375; H 0.294 2.728 2.840; H 0.086 1.189 2.943; O 0.293 -4.194 -0.006; H 0.954 -3.966 0.693; H -0.277 -3.388 -0.022; O 1.540 -3.290 -2.272; H 1.129 -3.697 -1.467; H 1.259 -2.341 -2.229; O 2.912 0.632 2.663; H 2.171 1.230 2.904; H 2.546 0.098 1.904; O 2.762 -1.000 4.836; H 2.699 -0.413 5.604; H 2.873 -0.392 4.057; O -1.415 -1.168 -3.731; H -0.628 -0.958 -3.164; H -1.351 -0.562 -4.484; O 4.207 -3.199 -1.781; H 4.671 -3.411 -2.604; H 3.241 -3.282 -1.999; O -0.426 -3.768 -4.257; H 0.305 -3.718 -3.601; H -0.855 -2.889 -4.170"}], "run_times": ["a search by a learned potential (OrbMol-v2, with a cheap continuum), with single points by B3LYP-D4 in C-PCM water in PySCF, 3 runs (3 to 15 atoms): 18 to 108 s each on 8 vCPUs (AMD EPYC).", "relaxation of the likeliest forms by B3LYP-D4 in C-PCM water, in PySCF (15 atoms): 387 s on 8 vCPUs (AMD EPYC).", "a search by a learned potential (OrbMol-v2, with a cheap continuum), with single points and forces by B3LYP-D4 in C-PCM water in PySCF, 2 runs (12 to 15 atoms): 93 to 146 s each on 8 vCPUs (Intel Xeon).", "relaxation of the likeliest forms by B3LYP-D4 in C-PCM water, in PySCF, 3 runs (3 to 9 atoms): 17 to 131 s each on 4 vCPUs (AMD EPYC, Intel Xeon).", "vibrations by B3LYP-D4 in C-PCM water, in PySCF, 4 runs (2 to 12 atoms): 5 to 295 s each on 4 vCPUs (AMD EPYC, Intel Xeon).", "def2-TZVPD single points in PySCF, in four functionals in SMD water, and in ωB97M-V also in C-PCM and a vacuum, 7 runs (2 to 15 atoms): 5 to 312 s each on 4 vCPUs (AMD EPYC, Intel Xeon).", "vibrations by B3LYP-D4 in C-PCM water, in PySCF (15 atoms): 170 s on 16 vCPUs (AMD EPYC).", "a search of outer waters by a learned potential (OrbMol-v2, with a cheap continuum), 2 runs (42 to 48 atoms): 506 to 768 s each on 32 vCPUs (AMD EPYC).", "relaxation with outer waters by B3LYP-D4 in C-PCM water, in PySCF, 2 runs (42 to 48 atoms): 760 to 782 s each on 16 vCPUs (Intel Xeon).", "vibrations with outer waters by B3LYP-D4 in C-PCM water, in PySCF, 3 runs (42 to 48 atoms): 1,120 to 1,869 s each on 32 vCPUs (AMD EPYC, Intel Xeon).", "def2-TZVPD single points in PySCF, in three functionals in SMD water, 2 runs (42 to 48 atoms): 520 to 900 s each on 16 vCPUs (AMD EPYC, Intel Xeon).", "a search for forms with more bound waters by a learned potential (OrbMol-v2, with a cheap continuum), with single points by B3LYP-D4 in C-PCM water in PySCF (9 atoms): 20 s on 8 vCPUs (AMD EPYC).", "relaxation by B3LYP-D4 in C-PCM water, in PySCF (2 atoms): 17 s on 4 vCPUs (AMD EPYC)."]}